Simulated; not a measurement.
{"material": "amorphous Ca₂Sc₂O₅ on 4H-SiC", "family": "amorphous insulators on GaN and silicon carbide", "design": {"channel": "4H-SiC", "host": "Ca", "guest": "Sc", "share": 0.5, "nitrogen": 0}, "what": "one periodic stack of amorphous Ca₂Sc₂O₅ and 4H-SiC(0001), with two interfaces", "formula": "Ca22Sc22C120H24O67Si120", "method": "Quenched from the melt with the learned potential PET-MAD, and partly relaxed in r²SCAN with the channel's inner planes held. The barriers use this stack's line-up, HSE06 edges for the channel, and dielectric-dependent PBE0 edges for the vibrating glass. The channel is two mirrored halves, whose backs are capped with hydrogen and face each other across a gap.", "check_against_measurements": {"summary": "Barriers for holes were compared with 18 photoemission values from three groups, mostly of simple oxides on GaN. A change of insulator within one group's values was 0.63 eV off, against 1.03 eV for predicting no change, but among the metal oxides alone it was hardly better than predicting no change. Barriers for electrons failed the same check (1.6 eV off, no better than no change), and oxynitrides, the interface's own dipole and the other properties are unchecked.", "properties": {"barrier for holes": {"bar": "missed, with an error in a change of 0.63 eV, where 0.5 was allowed and predicting no change gives 1.03", "least_change_taken_as_resolved": "0.65 eV"}}, "failed": {"barrier for electrons": "an error in a change of 1.63 eV, against a bar of 0.50 and 1.60 for predicting no change"}}, "known_limit": "Against 12 measured cases on GaN and SiC, ten of this method's conduction edges were within about 0.8 eV, as often high as low. MgO's was about 3 eV too low, and that of an oxide of Al and Ti 1.5 eV too high. So a change in the barrier for electrons between insulators was no better than predicting none.", "caveats": ["By our own rule, a cell is partly crystallised if its cations' strongest Bragg peak is over half a perfect crystal's. Glassy ones have 0.15 to 0.4 of it, and some lie between.", "The hybrid's gaps of these glasses can miss those of real films by about 2 eV either way. Silica's is 9.9 eV against a measured 8.9 (Afanas'ev and Stesmans, 2000), and MgO's barriers on GaN are 2.3 eV for holes and 0.1 for electrons, against a measured 1.2 and 2.8 (Supardan and colleagues, 2019)."], "quench_ps": 13.8, "partly_crystallised": false, "strongest_bragg_peak_of_the_cations": 0.24, "barriers_ev": {"electrons": 0.193, "holes": 2.32}, "r2scan_gap_at_one_k_point_ev": 2.348, "largest_force_left_ev_angstrom": 0.092, "structure_from_learned_potential": {"lattice_angstrom": [[9.228, 5.328, 0.0], [-9.228, 5.328, 0.0], [0.0, 0.0, 47.322]], "sites_fractional": [["Si", 0.9992, 0.5019, 0.5796], ["Si", 0.1636, 0.8351, 0.5803], ["Si", 0.0001, 0.0026, 0.5782], ["Si", 0.1653, 0.3397, 0.5804], ["Si", 0.3341, 0.6682, 0.5799], ["Si", 0.3323, 0.167, 0.5785], ["Si", 0.5013, 0.5022, 0.5802], ["Si", 0.6687, 0.8383, 0.5792], ["Si", 0.4994, 0.0013, 0.5784], ["Si", 0.667, 0.3325, 0.5797], ["Si", 0.8358, 0.6694, 0.5792], ["Si", 0.8334, 0.1687, 0.5782], ["C", 0.1666, 0.6687, 0.5669], ["C", 0.3317, 0.9999, 0.566], ["C", 0.1672, 0.1716, 0.5664], ["C", 0.3344, 0.5023, 0.5664], ["C", 0.5, 0.8345, 0.5662], ["C", 0.5009, 0.3346, 0.5666], ["C", 0.6676, 0.6694, 0.5666], ["C", 0.8339, 0.0025, 0.5653], ["C", 0.666, 0.1671, 0.5655], ["C", 0.8325, 0.5004, 0.5663], ["C", 0.0001, 0.8357, 0.5654], ["C", 0.9996, 0.3364, 0.5659], ["Si", 0.1666, 0.667, 0.5265], ["Si", 0.3327, 0.9996, 0.526], ["Si", 0.1668, 0.1679, 0.5261], ["Si", 0.3334, 0.5003, 0.5263], ["Si", 0.4998, 0.8332, 0.5261], ["Si", 0.5003, 0.3337, 0.5262], ["Si", 0.6667, 0.6671, 0.5263], ["Si", 0.8333, 0.0002, 0.5257], ["Si", 0.6665, 0.1668, 0.5257], ["Si", 0.8331, 0.4998, 0.5262], ["Si", 0.0001, 0.8336, 0.5259], ["Si", 0.0002, 0.3341, 0.526], ["C", 0.1667, 0.5, 0.5127], ["C", 0.3333, 0.8333, 0.5127], ["C", 0.1667, 1.0, 0.5127], ["C", 0.3333, 0.3333, 0.5127], ["C", 0.5, 0.6667, 0.5127], ["C", 0.5, 0.1667, 0.5127], ["C", 0.6667, 0.5, 0.5127], ["C", 0.8333, 0.8333, 0.5127], ["C", 0.6667, 1.0, 0.5127], ["C", 0.8333, 0.3333, 0.5127], ["C", 0.0, 0.6667, 0.5127], ["C", 0.0, 0.1667, 0.5127], ["Si", 0.1667, 0.5, 0.4727], ["Si", 0.3333, 0.8333, 0.4727], ["Si", 0.1667, 1.0, 0.4727], ["Si", 0.3333, 0.3333, 0.4727], ["Si", 0.5, 0.6667, 0.4727], ["Si", 0.5, 0.1667, 0.4727], ["Si", 0.6667, 0.5, 0.4727], ["Si", 0.8333, 0.8333, 0.4727], ["Si", 0.6667, 1.0, 0.4727], ["Si", 0.8333, 0.3333, 0.4727], ["Si", 0.0, 0.6667, 0.4727], ["Si", 0.0, 0.1667, 0.4727], ["C", 0.1667, 0.6667, 0.4594], ["C", 0.3333, 0.0, 0.4594], ["C", 0.1667, 0.1667, 0.4594], ["C", 0.3333, 0.5, 0.4594], ["C", 0.5, 0.8333, 0.4594], ["C", 0.5, 0.3333, 0.4594], ["C", 0.6667, 0.6667, 0.4594], ["C", 0.8333, 0.0, 0.4594], ["C", 0.6667, 0.1667, 0.4594], ["C", 0.8333, 0.5, 0.4594], ["C", 0.0, 0.8333, 0.4594], ["C", 0.0, 0.3333, 0.4594], ["Si", 0.1667, 0.6667, 0.4195], ["Si", 0.3333, 0.0, 0.4195], ["Si", 0.1667, 0.1667, 0.4195], ["Si", 0.3333, 0.5, 0.4195], ["Si", 0.5, 0.8333, 0.4195], ["Si", 0.5, 0.3333, 0.4195], ["Si", 0.6667, 0.6667, 0.4195], ["Si", 0.8333, 0.0, 0.4195], ["Si", 0.6667, 0.1667, 0.4195], ["Si", 0.8333, 0.5, 0.4195], ["Si", 0.0, 0.8333, 0.4195], ["Si", 0.0, 0.3333, 0.4195], ["C", 1.0, 0.5, 0.4063], ["C", 0.1667, 0.8333, 0.4063], ["C", 0.0, 0.0, 0.4063], ["C", 0.1667, 0.3333, 0.4063], ["C", 0.3333, 0.6667, 0.4063], ["C", 0.3333, 0.1667, 0.4063], ["C", 0.5, 0.5, 0.4063], ["C", 0.6667, 0.8333, 0.4063], ["C", 0.5, 1.0, 0.4063], ["C", 0.6667, 0.3333, 0.4063], ["C", 0.8333, 0.6667, 0.4063], ["C", 0.8333, 0.1667, 0.4063], ["Si", 1.0, 0.5, 0.3663], ["Si", 0.1667, 0.8333, 0.3663], ["Si", 0.0, 0.0, 0.3663], ["Si", 0.1667, 0.3333, 0.3663], ["Si", 0.3333, 0.6667, 0.3663], ["Si", 0.3333, 0.1667, 0.3663], ["Si", 0.5, 0.5, 0.3663], ["Si", 0.6667, 0.8333, 0.3663], ["Si", 0.5, 1.0, 0.3663], ["Si", 0.6667, 0.3333, 0.3663], ["Si", 0.8333, 0.6667, 0.3663], ["Si", 0.8333, 0.1667, 0.3663], ["C", 0.1667, 0.6667, 0.3529], ["C", 0.3333, 0.0, 0.3529], ["C", 0.1667, 0.1667, 0.3529], ["C", 0.3333, 0.5, 0.3529], ["C", 0.5, 0.8333, 0.3529], ["C", 0.5, 0.3333, 0.3529], ["C", 0.6667, 0.6667, 0.3529], ["C", 0.8333, 0.0, 0.3529], ["C", 0.6667, 0.1667, 0.3529], ["C", 0.8333, 0.5, 0.3529], ["C", 0.0, 0.8333, 0.3529], ["C", 0.0, 0.3333, 0.3529], ["H", 0.1667, 0.6667, 0.3303], ["H", 0.3333, 0.0, 0.3303], ["H", 0.1667, 0.1667, 0.3303], ["H", 0.3333, 0.5, 0.3303], ["H", 0.5, 0.8333, 0.3303], ["H", 0.5, 0.3333, 0.3303], ["H", 0.6667, 0.6667, 0.3303], ["H", 0.8333, 0.0, 0.3303], ["H", 0.6667, 0.1667, 0.3303], ["H", 0.8333, 0.5, 0.3303], ["H", 0.0, 0.8333, 0.3303], ["H", 0.0, 0.3333, 0.3303], ["Si", 0.0059, 0.508, 0.9988], ["Si", 0.1673, 0.8363, 0.9997], ["Si", 0.0024, 0.0038, 0.9994], ["Si", 0.1702, 0.3371, 0.0009], ["Si", 0.341, 0.6698, 0.9993], ["Si", 0.3349, 0.167, 0.9995], ["Si", 0.5006, 0.503, 0.9989], ["Si", 0.6711, 0.838, 0.9997], ["Si", 0.5005, 0.9986, 0.0005], ["Si", 0.6693, 0.3361, 0.9996], ["Si", 0.832, 0.6657, 0.9989], ["Si", 0.8363, 0.1731, 0.0004], ["C", 0.1725, 0.6711, 0.0125], ["C", 0.3344, 0.0016, 0.0134], ["C", 0.1695, 0.169, 0.0129], ["C", 0.3367, 0.5025, 0.0132], ["C", 0.5041, 0.8351, 0.0136], ["C", 0.5016, 0.3363, 0.0124], ["C", 0.6674, 0.6682, 0.0125], ["C", 0.8362, 0.005, 0.013], ["C", 0.6673, 0.1686, 0.013], ["C", 0.8361, 0.5022, 0.0125], ["C", 0.9985, 0.8338, 0.0126], ["C", 0.0033, 0.339, 0.0132], ["Si", 0.1678, 0.6673, 0.0527], ["Si", 0.3333, 0.0002, 0.0532], ["Si", 0.1672, 0.1668, 0.0531], ["Si", 0.3342, 0.5006, 0.0532], ["Si", 0.5005, 0.8335, 0.0532], ["Si", 0.5002, 0.334, 0.0528], ["Si", 0.6667, 0.6667, 0.0528], ["Si", 0.8337, 0.0008, 0.053], ["Si", 0.6667, 0.1671, 0.0531], ["Si", 0.834, 0.5005, 0.0528], ["Si", 0.9994, 0.8331, 0.0528], ["Si", 0.0005, 0.3345, 0.0531], ["C", 0.1667, 0.5, 0.0664], ["C", 0.3333, 0.8333, 0.0664], ["C", 0.1667, 1.0, 0.0664], ["C", 0.3333, 0.3333, 0.0664], ["C", 0.5, 0.6667, 0.0664], ["C", 0.5, 0.1667, 0.0664], ["C", 0.6667, 0.5, 0.0664], ["C", 0.8333, 0.8333, 0.0664], ["C", 0.6667, 1.0, 0.0664], ["C", 0.8333, 0.3333, 0.0664], ["C", 0.0, 0.6667, 0.0664], ["C", 0.0, 0.1667, 0.0664], ["Si", 0.1667, 0.5, 0.1064], ["Si", 0.3333, 0.8333, 0.1064], ["Si", 0.1667, 1.0, 0.1064], ["Si", 0.3333, 0.3333, 0.1064], ["Si", 0.5, 0.6667, 0.1064], ["Si", 0.5, 0.1667, 0.1064], ["Si", 0.6667, 0.5, 0.1064], ["Si", 0.8333, 0.8333, 0.1064], ["Si", 0.6667, 1.0, 0.1064], ["Si", 0.8333, 0.3333, 0.1064], ["Si", 0.0, 0.6667, 0.1064], ["Si", 0.0, 0.1667, 0.1064], ["C", 0.1667, 0.6667, 0.1197], ["C", 0.3333, 0.0, 0.1197], ["C", 0.1667, 0.1667, 0.1197], ["C", 0.3333, 0.5, 0.1197], ["C", 0.5, 0.8333, 0.1197], ["C", 0.5, 0.3333, 0.1197], ["C", 0.6667, 0.6667, 0.1197], ["C", 0.8333, 0.0, 0.1197], ["C", 0.6667, 0.1667, 0.1197], ["C", 0.8333, 0.5, 0.1197], ["C", 0.0, 0.8333, 0.1197], ["C", 0.0, 0.3333, 0.1197], ["Si", 0.1667, 0.6667, 0.1596], ["Si", 0.3333, 0.0, 0.1596], ["Si", 0.1667, 0.1667, 0.1596], ["Si", 0.3333, 0.5, 0.1596], ["Si", 0.5, 0.8333, 0.1596], ["Si", 0.5, 0.3333, 0.1596], ["Si", 0.6667, 0.6667, 0.1596], ["Si", 0.8333, 0.0, 0.1596], ["Si", 0.6667, 0.1667, 0.1596], ["Si", 0.8333, 0.5, 0.1596], ["Si", 0.0, 0.8333, 0.1596], ["Si", 0.0, 0.3333, 0.1596], ["C", 1.0, 0.5, 0.1728], ["C", 0.1667, 0.8333, 0.1728], ["C", 0.0, 0.0, 0.1728], ["C", 0.1667, 0.3333, 0.1728], ["C", 0.3333, 0.6667, 0.1728], ["C", 0.3333, 0.1667, 0.1728], ["C", 0.5, 0.5, 0.1728], ["C", 0.6667, 0.8333, 0.1728], ["C", 0.5, 1.0, 0.1728], ["C", 0.6667, 0.3333, 0.1728], ["C", 0.8333, 0.6667, 0.1728], ["C", 0.8333, 0.1667, 0.1728], ["Si", 1.0, 0.5, 0.2128], ["Si", 0.1667, 0.8333, 0.2128], ["Si", 0.0, 0.0, 0.2128], ["Si", 0.1667, 0.3333, 0.2128], ["Si", 0.3333, 0.6667, 0.2128], ["Si", 0.3333, 0.1667, 0.2128], ["Si", 0.5, 0.5, 0.2128], ["Si", 0.6667, 0.8333, 0.2128], ["Si", 0.5, 1.0, 0.2128], ["Si", 0.6667, 0.3333, 0.2128], ["Si", 0.8333, 0.6667, 0.2128], ["Si", 0.8333, 0.1667, 0.2128], ["C", 0.1667, 0.6667, 0.2262], ["C", 0.3333, 0.0, 0.2262], ["C", 0.1667, 0.1667, 0.2262], ["C", 0.3333, 0.5, 0.2262], ["C", 0.5, 0.8333, 0.2262], ["C", 0.5, 0.3333, 0.2262], ["C", 0.6667, 0.6667, 0.2262], ["C", 0.8333, 0.0, 0.2262], ["C", 0.6667, 0.1667, 0.2262], ["C", 0.8333, 0.5, 0.2262], ["C", 0.0, 0.8333, 0.2262], ["C", 0.0, 0.3333, 0.2262], ["H", 0.1667, 0.6667, 0.2488], ["H", 0.3333, 0.0, 0.2488], ["H", 0.1667, 0.1667, 0.2488], ["H", 0.3333, 0.5, 0.2488], ["H", 0.5, 0.8333, 0.2488], ["H", 0.5, 0.3333, 0.2488], ["H", 0.6667, 0.6667, 0.2488], ["H", 0.8333, 0.0, 0.2488], ["H", 0.6667, 0.1667, 0.2488], ["H", 0.8333, 0.5, 0.2488], ["H", 0.0, 0.8333, 0.2488], ["H", 0.0, 0.3333, 0.2488], ["Sc", 0.6494, 0.4984, 0.939], ["Sc", 0.2444, 0.4578, 0.7825], ["O", 0.6673, 0.3157, 0.6146], ["O", 0.3406, 0.1764, 0.6656], ["Sc", 0.3371, 0.2967, 0.833], ["O", 0.5047, 0.5021, 0.6147], ["O", 0.4394, 0.6385, 0.7765], ["O", 0.0507, 0.2362, 0.7855], ["Ca", 0.4248, 0.5505, 0.8739], ["Sc", 0.8497, 0.0215, 0.6398], ["Sc", 0.0663, 0.1303, 0.878], ["O", 0.178, 0.0916, 0.8427], ["Sc", 0.2648, 0.8449, 0.6968], ["Ca", 0.9505, 0.8369, 0.6999], ["Ca", 0.5858, 0.6747, 0.8117], ["O", 0.0035, 0.0073, 0.9651], ["O", 0.626, 0.8467, 0.6672], ["O", 0.5421, 0.3751, 0.8462], ["Sc", 0.4668, 0.8441, 0.6425], ["O", 0.423, 0.2298, 0.7963], ["O", 0.8581, 0.1727, 0.6664], ["O", 0.7346, 0.2547, 0.793], ["O", 0.2861, 0.2986, 0.8808], ["O", 0.633, 0.6397, 0.9099], ["Ca", 0.8123, 0.4593, 0.7024], ["O", 0.5811, 0.7843, 0.8547], ["O", 0.3938, 0.9118, 0.7814], ["O", 0.119, 0.8459, 0.6682], ["Sc", 0.0161, 0.3491, 0.9455], ["O", 0.4943, 0.9923, 0.966], ["Sc", 0.5332, 0.7177, 0.9357], ["O", 0.3338, 0.472, 0.8242], ["Ca", 0.9916, 0.8336, 0.9396], ["O", 0.8348, 0.1702, 0.6129], ["O", 0.6596, 0.917, 0.9072], ["O", 0.3017, 0.7091, 0.6683], ["O", 0.4976, 0.0035, 0.6135], ["O", 0.9864, 0.4918, 0.6663], ["O", 0.0348, 0.2399, 0.9128], ["Ca", 0.5416, 0.5086, 0.7513], ["O", 0.2864, 0.3853, 0.7458], ["Sc", 0.9238, 0.3118, 0.7691], ["Ca", 0.3026, 0.9948, 0.8155], ["Ca", 0.3048, 0.806, 0.9386], ["O", 0.8206, 0.6382, 0.6716], ["O", 0.8461, 0.1904, 0.9655], ["O", 0.3809, 0.6998, 0.9042], ["Sc", 0.4927, 0.8958, 0.8827], ["O", 0.3362, 0.0318, 0.724], ["O", 0.8764, 0.035, 0.8538], ["Sc", 0.1505, 0.0046, 0.642], ["Sc", 0.4967, 0.1584, 0.6392], ["O", 0.8192, 0.6514, 0.9639], ["O", 0.3487, 0.7485, 0.7249], ["Ca", 0.8484, 0.0285, 0.9367], ["O", 0.3299, 0.1593, 0.6135], ["O", 0.9727, 0.025, 0.7296], ["O", 0.4925, 0.0209, 0.8502], ["Ca", 0.4612, 0.665, 0.6975], ["Sc", 0.7593, 0.857, 0.8798], ["Ca", 0.2896, 0.2954, 0.9322], ["Sc", 0.9803, 0.6658, 0.6445], ["O", 0.1163, 0.9437, 0.7851], ["O", 0.1497, 0.8379, 0.6148], ["O", 0.425, 0.0086, 0.9095], ["O", 0.2385, 0.4329, 0.6758], ["O", 0.0151, 0.5146, 0.9641], ["Sc", 0.4774, 0.8187, 0.7582], ["Sc", 0.5011, 0.1551, 0.9432], ["O", 0.4562, 0.9983, 0.671], ["O", 0.5, 0.5084, 0.963], ["O", 0.0001, 0.007, 0.6129], ["O", 0.6746, 0.8524, 0.6139], ["Sc", 0.8325, 0.3172, 0.6425], ["Ca", 0.5312, 0.1387, 0.7603], ["O", 0.9959, 0.5019, 0.6148], ["O", 0.6489, 0.742, 0.7306], ["O", 0.3637, 0.6741, 0.9649], ["Ca", 0.6832, 0.0374, 0.8233], ["O", 0.9573, 0.941, 0.9006], ["Sc", 0.176, 0.5253, 0.6454], ["O", 0.1615, 0.8376, 0.9654], ["Ca", 0.326, 0.346, 0.6414], ["O", 0.663, 0.3358, 0.9647], ["O", 0.6519, 0.0122, 0.7423], ["O", 0.0679, 0.7086, 0.7191], ["Ca", 0.1861, 0.1385, 0.7559], ["O", 0.6569, 0.2699, 0.6708], ["Ca", 0.1333, 0.5272, 0.72], ["Sc", 0.6321, 0.3676, 0.8094], ["O", 0.677, 0.8419, 0.965], ["O", 0.9181, 0.3219, 0.7268], ["Ca", 0.6707, 0.0573, 0.6948], ["O", 0.3415, 0.166, 0.9645], ["O", 0.1639, 0.3581, 0.6148], ["O", 0.6712, 0.5411, 0.791], ["O", 0.7452, 0.9086, 0.7922], ["Ca", 0.1492, 0.7752, 0.7635], ["Ca", 0.6789, 0.6719, 0.6409], ["Ca", 0.9851, 0.0183, 0.8109], ["O", 0.845, 0.6708, 0.6136], ["Ca", 0.04, 0.211, 0.6967], ["O", 0.0014, 0.0221, 0.6663], ["Ca", 0.4509, 0.1868, 0.8779], ["Sc", 0.7834, 0.9278, 0.75], ["O", 0.3365, 0.6715, 0.6149], ["Sc", 0.4628, 0.1912, 0.6984], ["O", 0.5188, 0.3169, 0.9177], ["O", 0.1735, 0.3443, 0.9661], ["O", 0.0979, 0.5177, 0.7705], ["O", 0.5848, 0.339, 0.7266]]}, "structure_after_r2scan": {"lattice_angstrom": [[9.228, 5.328, 0.0], [-9.228, 5.328, 0.0], [0.0, 0.0, 47.322]], "sites_fractional": [["Si", 0.998, 0.4997, 0.5795], ["Si", 0.1623, 0.8326, 0.5802], ["Si", 0.9997, 0.0011, 0.5781], ["Si", 0.1644, 0.3375, 0.5802], ["Si", 0.333, 0.6663, 0.58], ["Si", 0.3312, 0.1649, 0.5786], ["Si", 0.4992, 0.4995, 0.5802], ["Si", 0.6677, 0.8363, 0.5792], ["Si", 0.4984, 0.9993, 0.5788], ["Si", 0.6657, 0.3305, 0.5797], ["Si", 0.8345, 0.6677, 0.5791], ["Si", 0.8324, 0.1664, 0.578], ["C", 0.1657, 0.6668, 0.5669], ["C", 0.331, 0.998, 0.5661], ["C", 0.1666, 0.17, 0.5663], ["C", 0.3333, 0.5007, 0.5665], ["C", 0.4991, 0.8331, 0.5664], ["C", 0.4997, 0.3327, 0.5666], ["C", 0.6662, 0.6672, 0.5667], ["C", 0.8333, 0.0007, 0.5653], ["C", 0.6649, 0.1652, 0.5656], ["C", 0.8315, 0.4988, 0.5664], ["C", 0.9992, 0.8341, 0.5654], ["C", 0.9986, 0.3344, 0.5658], ["Si", 0.1664, 0.6667, 0.5265], ["Si", 0.3326, 0.9992, 0.5261], ["Si", 0.1668, 0.1677, 0.5261], ["Si", 0.3333, 0.5, 0.5264], ["Si", 0.4997, 0.833, 0.5262], ["Si", 0.5001, 0.3333, 0.5263], ["Si", 0.6664, 0.6667, 0.5264], ["Si", 0.8332, 0.9998, 0.5257], ["Si", 0.6662, 0.1664, 0.5258], ["Si", 0.8328, 0.4994, 0.5262], ["Si", 0.9999, 0.8333, 0.5259], ["Si", 0.0, 0.3337, 0.526], ["C", 0.1667, 0.5, 0.5127], ["C", 0.3333, 0.8333, 0.5127], ["C", 0.1667, 1.0, 0.5127], ["C", 0.3333, 0.3333, 0.5127], ["C", 0.5, 0.6667, 0.5127], ["C", 0.5, 0.1667, 0.5127], ["C", 0.6667, 0.5, 0.5127], ["C", 0.8333, 0.8333, 0.5127], ["C", 0.6667, 1.0, 0.5127], ["C", 0.8333, 0.3333, 0.5127], ["C", 0.0, 0.6667, 0.5127], ["C", 0.0, 0.1667, 0.5127], ["Si", 0.1667, 0.5, 0.4727], ["Si", 0.3333, 0.8333, 0.4727], ["Si", 0.1667, 1.0, 0.4727], ["Si", 0.3333, 0.3333, 0.4727], ["Si", 0.5, 0.6667, 0.4727], ["Si", 0.5, 0.1667, 0.4727], ["Si", 0.6667, 0.5, 0.4727], ["Si", 0.8333, 0.8333, 0.4727], ["Si", 0.6667, 1.0, 0.4727], ["Si", 0.8333, 0.3333, 0.4727], ["Si", 0.0, 0.6667, 0.4727], ["Si", 0.0, 0.1667, 0.4727], ["C", 0.1667, 0.6667, 0.4594], ["C", 0.3333, 0.0, 0.4594], ["C", 0.1667, 0.1667, 0.4594], ["C", 0.3333, 0.5, 0.4594], ["C", 0.5, 0.8333, 0.4594], ["C", 0.5, 0.3333, 0.4594], ["C", 0.6667, 0.6667, 0.4594], ["C", 0.8333, 0.0, 0.4594], ["C", 0.6667, 0.1667, 0.4594], ["C", 0.8333, 0.5, 0.4594], ["C", 0.0, 0.8333, 0.4594], ["C", 0.0, 0.3333, 0.4594], ["Si", 0.1667, 0.6667, 0.4195], ["Si", 0.3333, 0.0, 0.4195], ["Si", 0.1667, 0.1667, 0.4195], ["Si", 0.3333, 0.5, 0.4195], ["Si", 0.5, 0.8333, 0.4195], ["Si", 0.5, 0.3333, 0.4195], ["Si", 0.6667, 0.6667, 0.4195], ["Si", 0.8333, 0.0, 0.4195], ["Si", 0.6667, 0.1667, 0.4195], ["Si", 0.8333, 0.5, 0.4195], ["Si", 0.0, 0.8333, 0.4195], ["Si", 0.0, 0.3333, 0.4195], ["C", 1.0, 0.5, 0.4063], ["C", 0.1667, 0.8333, 0.4063], ["C", 0.0, 0.0, 0.4063], ["C", 0.1667, 0.3333, 0.4063], ["C", 0.3333, 0.6667, 0.4063], ["C", 0.3333, 0.1667, 0.4063], ["C", 0.5, 0.5, 0.4063], ["C", 0.6667, 0.8333, 0.4063], ["C", 0.5, 1.0, 0.4063], ["C", 0.6667, 0.3333, 0.4063], ["C", 0.8333, 0.6667, 0.4063], ["C", 0.8333, 0.1667, 0.4063], ["Si", 1.0, 0.5, 0.3663], ["Si", 0.1667, 0.8333, 0.3663], ["Si", 0.0, 0.0, 0.3663], ["Si", 0.1667, 0.3333, 0.3663], ["Si", 0.3333, 0.6667, 0.3663], ["Si", 0.3333, 0.1667, 0.3663], ["Si", 0.5, 0.5, 0.3663], ["Si", 0.6667, 0.8333, 0.3663], ["Si", 0.5, 1.0, 0.3663], ["Si", 0.6667, 0.3333, 0.3663], ["Si", 0.8333, 0.6667, 0.3663], ["Si", 0.8333, 0.1667, 0.3663], ["C", 0.1667, 0.6667, 0.3529], ["C", 0.3333, 0.0, 0.3529], ["C", 0.1667, 0.1667, 0.3529], ["C", 0.3333, 0.5, 0.3529], ["C", 0.5, 0.8333, 0.3529], ["C", 0.5, 0.3333, 0.3529], ["C", 0.6667, 0.6667, 0.3529], ["C", 0.8333, 0.0, 0.3529], ["C", 0.6667, 0.1667, 0.3529], ["C", 0.8333, 0.5, 0.3529], ["C", 0.0, 0.8333, 0.3529], ["C", 0.0, 0.3333, 0.3529], ["H", 0.1667, 0.6667, 0.3303], ["H", 0.3333, 0.0, 0.3303], ["H", 0.1667, 0.1667, 0.3303], ["H", 0.3333, 0.5, 0.3303], ["H", 0.5, 0.8333, 0.3303], ["H", 0.5, 0.3333, 0.3303], ["H", 0.6667, 0.6667, 0.3303], ["H", 0.8333, 0.0, 0.3303], ["H", 0.6667, 0.1667, 0.3303], ["H", 0.8333, 0.5, 0.3303], ["H", 0.0, 0.8333, 0.3303], ["H", 0.0, 0.3333, 0.3303], ["Si", 0.0037, 0.5039, 0.9986], ["Si", 0.165, 0.8334, 0.9998], ["Si", 0.0007, 0.001, 0.9989], ["Si", 0.1685, 0.3334, 0.0006], ["Si", 0.3382, 0.6658, 0.0002], ["Si", 0.3334, 0.1633, 1.0], ["Si", 0.4984, 0.4996, 0.9995], ["Si", 0.6678, 0.8334, 0.9999], ["Si", 0.4981, 0.9944, 0.0009], ["Si", 0.6667, 0.3315, 0.9998], ["Si", 0.8285, 0.6608, 0.999], ["Si", 0.834, 0.1691, 0.0001], ["C", 0.1698, 0.6679, 0.0125], ["C", 0.3325, 0.9982, 0.0136], ["C", 0.1677, 0.1658, 0.0128], ["C", 0.334, 0.4984, 0.0135], ["C", 0.5021, 0.8318, 0.0139], ["C", 0.5001, 0.3333, 0.0126], ["C", 0.6654, 0.6651, 0.0128], ["C", 0.8343, 0.0015, 0.0126], ["C", 0.6657, 0.1651, 0.013], ["C", 0.8342, 0.4983, 0.0124], ["C", 0.9961, 0.8308, 0.0123], ["C", 0.0016, 0.3354, 0.0129], ["Si", 0.1672, 0.6668, 0.0528], ["Si", 0.3329, 0.9995, 0.0532], ["Si", 0.1667, 0.1662, 0.053], ["Si", 0.3336, 0.4997, 0.0533], ["Si", 0.5004, 0.833, 0.0534], ["Si", 0.4999, 0.3335, 0.0529], ["Si", 0.6663, 0.6662, 0.0529], ["Si", 0.8334, 0.0002, 0.0528], ["Si", 0.6665, 0.1664, 0.0531], ["Si", 0.8337, 0.4997, 0.0527], ["Si", 0.9988, 0.8326, 0.0527], ["Si", 0.0003, 0.334, 0.053], ["C", 0.1667, 0.5, 0.0664], ["C", 0.3333, 0.8333, 0.0664], ["C", 0.1667, 1.0, 0.0664], ["C", 0.3333, 0.3333, 0.0664], ["C", 0.5, 0.6667, 0.0664], ["C", 0.5, 0.1667, 0.0664], ["C", 0.6667, 0.5, 0.0664], ["C", 0.8333, 0.8333, 0.0664], ["C", 0.6667, 1.0, 0.0664], ["C", 0.8333, 0.3333, 0.0664], ["C", 0.0, 0.6667, 0.0664], ["C", 0.0, 0.1667, 0.0664], ["Si", 0.1667, 0.5, 0.1064], ["Si", 0.3333, 0.8333, 0.1064], ["Si", 0.1667, 1.0, 0.1064], ["Si", 0.3333, 0.3333, 0.1064], ["Si", 0.5, 0.6667, 0.1064], ["Si", 0.5, 0.1667, 0.1064], ["Si", 0.6667, 0.5, 0.1064], ["Si", 0.8333, 0.8333, 0.1064], ["Si", 0.6667, 1.0, 0.1064], ["Si", 0.8333, 0.3333, 0.1064], ["Si", 0.0, 0.6667, 0.1064], ["Si", 0.0, 0.1667, 0.1064], ["C", 0.1667, 0.6667, 0.1197], ["C", 0.3333, 0.0, 0.1197], ["C", 0.1667, 0.1667, 0.1197], ["C", 0.3333, 0.5, 0.1197], ["C", 0.5, 0.8333, 0.1197], ["C", 0.5, 0.3333, 0.1197], ["C", 0.6667, 0.6667, 0.1197], ["C", 0.8333, 0.0, 0.1197], ["C", 0.6667, 0.1667, 0.1197], ["C", 0.8333, 0.5, 0.1197], ["C", 0.0, 0.8333, 0.1197], ["C", 0.0, 0.3333, 0.1197], ["Si", 0.1667, 0.6667, 0.1596], ["Si", 0.3333, 0.0, 0.1596], ["Si", 0.1667, 0.1667, 0.1596], ["Si", 0.3333, 0.5, 0.1596], ["Si", 0.5, 0.8333, 0.1596], ["Si", 0.5, 0.3333, 0.1596], ["Si", 0.6667, 0.6667, 0.1596], ["Si", 0.8333, 0.0, 0.1596], ["Si", 0.6667, 0.1667, 0.1596], ["Si", 0.8333, 0.5, 0.1596], ["Si", 0.0, 0.8333, 0.1596], ["Si", 0.0, 0.3333, 0.1596], ["C", 1.0, 0.5, 0.1728], ["C", 0.1667, 0.8333, 0.1728], ["C", 0.0, 0.0, 0.1728], ["C", 0.1667, 0.3333, 0.1728], ["C", 0.3333, 0.6667, 0.1728], ["C", 0.3333, 0.1667, 0.1728], ["C", 0.5, 0.5, 0.1728], ["C", 0.6667, 0.8333, 0.1728], ["C", 0.5, 1.0, 0.1728], ["C", 0.6667, 0.3333, 0.1728], ["C", 0.8333, 0.6667, 0.1728], ["C", 0.8333, 0.1667, 0.1728], ["Si", 1.0, 0.5, 0.2128], ["Si", 0.1667, 0.8333, 0.2128], ["Si", 0.0, 0.0, 0.2128], ["Si", 0.1667, 0.3333, 0.2128], ["Si", 0.3333, 0.6667, 0.2128], ["Si", 0.3333, 0.1667, 0.2128], ["Si", 0.5, 0.5, 0.2128], ["Si", 0.6667, 0.8333, 0.2128], ["Si", 0.5, 1.0, 0.2128], ["Si", 0.6667, 0.3333, 0.2128], ["Si", 0.8333, 0.6667, 0.2128], ["Si", 0.8333, 0.1667, 0.2128], ["C", 0.1667, 0.6667, 0.2262], ["C", 0.3333, 0.0, 0.2262], ["C", 0.1667, 0.1667, 0.2262], ["C", 0.3333, 0.5, 0.2262], ["C", 0.5, 0.8333, 0.2262], ["C", 0.5, 0.3333, 0.2262], ["C", 0.6667, 0.6667, 0.2262], ["C", 0.8333, 0.0, 0.2262], ["C", 0.6667, 0.1667, 0.2262], ["C", 0.8333, 0.5, 0.2262], ["C", 0.0, 0.8333, 0.2262], ["C", 0.0, 0.3333, 0.2262], ["H", 0.1667, 0.6667, 0.2488], ["H", 0.3333, 0.0, 0.2488], ["H", 0.1667, 0.1667, 0.2488], ["H", 0.3333, 0.5, 0.2488], ["H", 0.5, 0.8333, 0.2488], ["H", 0.5, 0.3333, 0.2488], ["H", 0.6667, 0.6667, 0.2488], ["H", 0.8333, 0.0, 0.2488], ["H", 0.6667, 0.1667, 0.2488], ["H", 0.8333, 0.5, 0.2488], ["H", 0.0, 0.8333, 0.2488], ["H", 0.0, 0.3333, 0.2488], ["Sc", 0.6394, 0.4827, 0.9396], ["Sc", 0.2025, 0.4002, 0.7808], ["O", 0.6643, 0.3125, 0.6147], ["O", 0.3297, 0.1645, 0.6659], ["Sc", 0.3078, 0.2533, 0.8337], ["O", 0.4992, 0.4963, 0.6149], ["O", 0.3958, 0.5852, 0.7756], ["O", 0.0007, 0.1825, 0.7842], ["Ca", 0.4112, 0.5139, 0.8771], ["Sc", 0.8474, 0.0145, 0.639], ["Sc", 0.0392, 0.0982, 0.8765], ["O", 0.1416, 0.051, 0.8418], ["Sc", 0.2434, 0.8173, 0.6972], ["Ca", 0.9369, 0.8133, 0.6989], ["Ca", 0.5427, 0.6241, 0.8114], ["O", 0.0023, 0.0053, 0.9643], ["O", 0.6169, 0.8366, 0.6677], ["O", 0.519, 0.3423, 0.8457], ["Sc", 0.4615, 0.8392, 0.6433], ["O", 0.3898, 0.1795, 0.7974], ["O", 0.8627, 0.1661, 0.666], ["O", 0.7011, 0.2131, 0.7923], ["O", 0.265, 0.2566, 0.8805], ["O", 0.624, 0.6225, 0.9099], ["Ca", 0.79, 0.4406, 0.7014], ["O", 0.5546, 0.7399, 0.8558], ["O", 0.369, 0.8682, 0.7821], ["O", 0.1077, 0.829, 0.6683], ["Sc", 0.0127, 0.3411, 0.9451], ["O", 0.4899, 0.9843, 0.9664], ["Sc", 0.5206, 0.6955, 0.9376], ["O", 0.2917, 0.4171, 0.8224], ["Ca", 0.9831, 0.8226, 0.9402], ["O", 0.8324, 0.1648, 0.6127], ["O", 0.6443, 0.8966, 0.9069], ["O", 0.2931, 0.6995, 0.668], ["O", 0.4952, 0.0, 0.6142], ["O", 0.9813, 0.4804, 0.6667], ["O", 0.0205, 0.2223, 0.9124], ["Ca", 0.5027, 0.4622, 0.75], ["O", 0.2496, 0.3206, 0.7461], ["Sc", 0.8847, 0.2651, 0.7666], ["Ca", 0.2712, 0.9489, 0.8159], ["Ca", 0.2969, 0.7925, 0.9398], ["O", 0.8061, 0.6183, 0.6709], ["O", 0.843, 0.1841, 0.9651], ["O", 0.3652, 0.6714, 0.9059], ["Sc", 0.4723, 0.8634, 0.8833], ["O", 0.3004, 0.999, 0.7246], ["O", 0.8478, 0.9984, 0.8532], ["Sc", 0.1445, 0.992, 0.6417], ["Sc", 0.4945, 0.1557, 0.6389], ["O", 0.8107, 0.642, 0.9641], ["O", 0.3138, 0.711, 0.7259], ["Ca", 0.8336, 0.0147, 0.9366], ["O", 0.3279, 0.1558, 0.6136], ["O", 0.9437, 0.985, 0.7294], ["O", 0.4674, 0.9836, 0.8503], ["Ca", 0.4429, 0.6513, 0.6962], ["Sc", 0.7352, 0.8225, 0.8807], ["Ca", 0.2524, 0.2478, 0.9322], ["Sc", 0.9711, 0.6525, 0.6438], ["O", 0.0826, 0.8886, 0.7857], ["O", 0.1479, 0.8325, 0.6148], ["O", 0.4147, 0.9879, 0.91], ["O", 0.2319, 0.4236, 0.6759], ["O", 0.0124, 0.5075, 0.9637], ["Sc", 0.4512, 0.7726, 0.7582], ["Sc", 0.4944, 0.1432, 0.9435], ["O", 0.4462, 0.9878, 0.6734], ["O", 0.4983, 0.5046, 0.9636], ["O", 0.0009, 0.0056, 0.6128], ["O", 0.6737, 0.8488, 0.614], ["Sc", 0.8297, 0.3071, 0.6423], ["Ca", 0.4997, 0.0927, 0.7604], ["O", 0.9938, 0.4975, 0.6148], ["O", 0.6069, 0.7032, 0.7324], ["O", 0.3589, 0.6662, 0.966], ["Ca", 0.6531, 0.9966, 0.8222], ["O", 0.9392, 0.919, 0.9009], ["Sc", 0.1711, 0.5159, 0.6444], ["O", 0.1581, 0.8346, 0.9655], ["Ca", 0.3214, 0.3377, 0.6413], ["O", 0.6563, 0.3258, 0.9647], ["O", 0.6261, 0.9775, 0.7424], ["O", 0.0381, 0.6738, 0.7184], ["Ca", 0.1585, 0.0792, 0.755], ["O", 0.6524, 0.2547, 0.6701], ["Ca", 0.0985, 0.4919, 0.7161], ["Sc", 0.5981, 0.3241, 0.8084], ["O", 0.6699, 0.8324, 0.9651], ["O", 0.8848, 0.2764, 0.7241], ["Ca", 0.681, 0.0641, 0.6962], ["O", 0.3391, 0.1582, 0.9651], ["O", 0.162, 0.3537, 0.6148], ["O", 0.6288, 0.4943, 0.7898], ["O", 0.7034, 0.858, 0.7915], ["Ca", 0.1248, 0.7253, 0.7629], ["Ca", 0.6727, 0.6663, 0.6405], ["Ca", 0.9505, 0.9724, 0.8102], ["O", 0.8421, 0.669, 0.6136], ["Ca", 0.0371, 0.1848, 0.6975], ["O", 0.9912, 0.0018, 0.6664], ["Ca", 0.4389, 0.1613, 0.8785], ["Sc", 0.7537, 0.8896, 0.7497], ["O", 0.3346, 0.6684, 0.615], ["Sc", 0.4385, 0.1535, 0.6983], ["O", 0.5082, 0.3011, 0.9172], ["O", 0.1698, 0.3365, 0.9656], ["O", 0.0611, 0.4675, 0.768], ["O", 0.5643, 0.2995, 0.7267]]}, "definitions": "The barrier for holes is the channel's valence edge less the insulator's, and that for electrons is the insulator's conduction edge less the channel's. By our own rule, the glass's valence edge passes over one filled level for every 20 anions, which in oxides usually puts it 0.2 to 0.7 eV under the highest, and with nitrogen can put it further. Its conduction edge passes over up to as many empty levels that are spread over fewer than ten atoms.", "run_times": ["r²SCAN and HSE06 on the channel's crystal (8 atoms): 8 s on 16 vCPUs (Intel Xeon).", "melt, quench and vibrations of the glass with PET-MAD, 6 runs (108 atoms): 1,427 to 1,481 s each on 4 vCPUs (Intel Xeon).", "r²SCAN relaxation of the glass in the DFT code, 6 runs (108 atoms): 115 to 456 s each on 16 vCPUs (AMD EPYC).", "levels of the glass in the DFT code, once with HSE06 and twice with dielectric-dependent PBE0, 6 runs (108 atoms): 247 to 586 s each on 16 vCPUs (AMD EPYC, Intel Xeon).", "melt and quench of the insulator on the channel with PET-MAD, 10 runs (279 atoms): 762 to 2,380 s each on 16 vCPUs (AMD EPYC, Intel Xeon).", "r²SCAN relaxation of the stack in the DFT code, 10 runs (375 atoms): 216 to 611 s each on 16 vCPUs (AMD EPYC, Intel Xeon)."]}